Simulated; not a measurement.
{"formula": "SnO2", "crystal": "SnO2", "space_group": "P4_2/mnm", "property": "how much a point defect lowers the lattice thermal conductivity", "of": {"defect": "Cu on Sn's site", "site": "2a (0, 0, 0)", "charge": -1, "unpaired_electrons": 2, "guest's_distance_from_that_site_in_r²SCAN_Å": 0.0, "masses_amu": {"Cu": 63.5, "Sn": 118.7}, "1e20_per_cm3_as_percent_of_the_atoms": 0.12}, "series": ["Defects on Sn's site in SnO2, at a charge of −1, as scatterers of heat", "Cu on Sn's site in SnO2, at each charge, as a scatterer of heat", "Cu on Sn's site in different crystals, at a charge of −1, as a scatterer of heat"], "method": {"programs": "VASP 6.6.1 for the forces, phono3py 4.13 for three-phonon scattering and the Boltzmann equation, FourPhonon 1.3 for four-phonon scattering, and our own scripts for the sum over the three lowest branches, isotope scattering (by Tamura's formula), relaxations, force constants and T-matrix", "steps": ["The defect's spin and starting structure were taken from a separate search of ours in VASP, among several structures. By that search's energies in r²SCAN, set against HSE06's band edges, this is its stable charge for Fermi levels from 1.04 to 2.85 eV above the valence-band top, in a gap of 2.85 eV.", "It was relaxed in r²SCAN in supercells of 72 and 192 sites, and from r²SCAN's structure in HSE06 and in PBEsol in 72, each at that method's own lattice constants, in a uniform background charge, with its spin held. Its distances and stretching constants are given for the large supercell in r²SCAN, and for the small one in the other two. ", "In each of those, force constants were calculated for the guest and its first neighbours, and for any far-moved or spin-bearing atoms and their neighbours, by moves of ±0.02 Å, with symmetry used for equivalent atoms. In r²SCAN's small supercell that was done for the nearest 9 atoms, out to about the second neighbours, and every method takes the outer ones' part from there. HSE06 and PBEsol take the change from the small supercell to the large one from r²SCAN. Further out, to about 9 Å, the change in the force constants comes from the defect's strain and the pure crystal's third-order constants.", "Each phonon's rate of scattering is the T-matrix's, which holds to all orders for one defect in an endless crystal (after Mingo and others, 2010). It's averaged over the defect's orientations, multiplied by the concentration, and added to the phonon's other rates. A rate that is given for a frequency is a weighted mean over the phonons within about 12% of it, each scaled to it as the fourth power (or within about 20% and as the square, for the pure crystal's). So near a sharp resonance it can be far from the rate at that very frequency. Mass and bonds interfere, so their separate parts don't add up to the whole. A resonance here is a frequency at which one scattering channel's phase shift rises through an odd multiple of π/2, where that channel scatters as strongly as it can. It may be sharp or very broad, and is counted only if the shift goes on by at least 0.1π before it falls back. The shifts are found with the crystal's spectrum smoothed over about 0.2% of its highest frequency, so a resonance that needs a sharper feature of that spectrum, such as a flat band's edge, isn't counted. In 200 tests on coarser grids of frequencies and wavevectors, 96% gave the same result within 3%. In the others the lowest resonance moved by up to 60%, or was found on only one grid.", "The pure crystal was relaxed in each method, at 0 K and with no thermal expansion. HSE06's was relaxed in r²SCAN with the hybrid's change in the forces and stress added, as found in a supercell of 72 atoms.", "Its harmonic force constants come from moving each atom by ±0.02 Å, in r²SCAN in a supercell of 192 atoms. HSE06's and PBEsol's are those, plus the method's own difference from r²SCAN in 72 atoms. Each supercell has one k-point, away from Γ, and a cutoff of 420 eV. The dipoles' long-range part has VASP's Born charges in PBEsol, and the electronic permittivity in r²SCAN from our DFT code. It's multiplied by 1.06 in HSE06 and 0.89 in PBEsol, as fitted to their distant force constants.", "Its third- and fourth-order constants were fitted to the forces in small, randomly shaken supercells, in r²SCAN and in PBEsol. HSE06 has no fit of its own. It takes r²SCAN's, with the third order multiplied by 1.00, the ratio of the two methods' cubic forces in one shaken supercell.", "The conductivity is the lattice's alone, with three-phonon, four-phonon and natural isotope scattering, and is a mean over directions unless one is named. Relaxation times were summed over a mesh of 7,225 wavevectors, except in the three lowest branches, which our own script summed over 6,000 distinct ones that crowd towards Γ. There the three- and four-phonon rates are interpolated, with the three-phonon ones near Γ calculated on meshes two and four times as fine. For longer waves than were calculated, both are taken to fall as the square of the frequency. What the full solution of the Boltzmann equation adds to the relaxation times' result was taken from a mesh of 1,053 wavevectors, and the tunnelling between branches was added."], "known_error": "This method missed our pass mark against measurements at 300 K. For 11 impurities that give few free carriers, r²SCAN's added thermal resistivity is typically off by a factor of 1.6, either way, where the mark was 1.5. The worst three are off by 2.5 to 3, and the conductivity itself typically by 22%. Of 21 pairs of their samples that differ clearly, 15 are in the right order. A twelfth impurity gave no result. No oxide is in that check. It's much worse for dopants that give free carriers. For five in Si, 3C-SiC and GaN, the measured added resistivity is typically four times r²SCAN's, and can be far more, probably because the carriers' own scattering is left out. So these values aren't those of a crystal with that many free carriers. The change in the force constants is cut off beyond the nearest atoms, in every method alike. Against r²SCAN's own forces for a frozen sound wave, on ten dopants, that put the bonds' part of the scattering off by about 10% in the middle of the acoustic band, and by a typical factor of 1.5 (2.7 at worst) at the lowest frequencies tested, either way. Against published calculations of 12 defects, r²SCAN's added resistivity is within 40% for nine. For three shallow dopants it's about two to four times smaller than theirs, which we haven't explained."}, "results": {"r²SCAN": {"mean_conductivity_at_300_K_without_free_carriers_W_per_m_K": {"pure": 47.4, "1e17 per cm³": 47.4, "1e18 per cm³": 47.3, "1e19 per cm³": 46.5, "1e20 per cm³": 40.6, "1e21 per cm³": 23.5}, "defects_per_cm3_that_lower_it_by": {"a tenth": 6.3e+19, "half": 9.7e+20}, "with_1e20_defects_per_cm3": {"fall_at_300_K_percent": 14, "added_thermal_resistivity_at_300_K_m_K_per_kW": 3.5, "conductivity_at_300_K_with_part_of_the_scattering_W_per_m_K": {"the change of mass alone": 43.6, "the change of the bonds alone": 40.6}, "other_conductivities_W_per_m_K": {"across c, at 300 K": {"pure": 41.5, "with_defects": 36.1}, "along c, at 300 K": {"pure": 59.2, "with_defects": 49.5}, "at 200 K": {"pure": 80.8, "with_defects": 63.5}, "at 400 K": {"pure": 33.2, "with_defects": 29.7}, "at 600 K": {"pure": 20.8, "with_defects": 19.3}, "with boundaries that limit free paths to 20 nm, at 300 K": {"pure": 12.1, "with_defects": 11.0}, "with boundaries that limit free paths to 100 nm, at 300 K": {"pure": 23.9, "with_defects": 20.4}, "with boundaries that limit free paths to 1000 nm, at 300 K": {"pure": 37.8, "with_defects": 31.7}}, "below_which_half_of_the_heat_is_carried_by_relaxation_times_at_300_K": {"frequency_THz": {"pure": 3.1}, "free_path_nm": {"pure": 80}}, "mean_scattering_rates_of_phonons_at_300_K_per_ns": {"1.5 THz": {"by_the_defects": 0.55, "by_their_mass_alone": 0.17, "by_their_bonds_alone": 0.34, "in_the_pure_crystal": 15}, "2 THz": {"by_the_defects": 1.8, "by_their_mass_alone": 0.57, "by_their_bonds_alone": 1.1, "in_the_pure_crystal": 26}, "3 THz": {"by_the_defects": 18, "by_their_mass_alone": 3.8, "by_their_bonds_alone": 14, "in_the_pure_crystal": 52}, "4 THz": {"by_the_defects": 48, "by_their_mass_alone": 20, "by_their_bonds_alone": 47, "in_the_pure_crystal": 90}, "6 THz": {"by_the_defects": 44, "by_their_mass_alone": 36, "by_their_bonds_alone": 44, "in_the_pure_crystal": 170}, "8 THz": {"by_the_defects": 39, "by_their_mass_alone": 30, "by_their_bonds_alone": 66, "in_the_pure_crystal": 230}}}, "lowest_resonance": {"frequency_THz": 4.5}, "the_guest's_neighbours": [{"to": "2 O", "distance_Å": 2.02, "stretching_constant_eV_per_Å2": 2.6}, {"to": "4 O", "distance_Å": 2.03, "stretching_constant_eV_per_Å2": 2.9}], "Sn's_neighbours_in_the_pure_crystal": [{"to": "6 O", "distance_Å": 2.07, "stretching_constant_eV_per_Å2": 7.8}], "principal_stiffnesses_against_moving_that_atom_alone_eV_per_Å2": {"Cu": [12.8, 13.1, 18.7], "Sn in the pure crystal": [20.3, 25.1, 33.6]}}, "HSE06": {"mean_conductivity_at_300_K_without_free_carriers_W_per_m_K": {"pure": 47.9, "1e17 per cm³": 47.9, "1e18 per cm³": 47.9, "1e19 per cm³": 47.1, "1e20 per cm³": 41.7, "1e21 per cm³": 24.8}, "defects_per_cm3_that_lower_it_by": {"a tenth": 7.2e+19, "half": "over 1e21"}, "with_1e20_defects_per_cm3": {"fall_at_300_K_percent": 13, "added_thermal_resistivity_at_300_K_m_K_per_kW": 3.1, "conductivity_at_300_K_with_part_of_the_scattering_W_per_m_K": {"the change of mass alone": 44.3, "the change of the bonds alone": 42.0}, "other_conductivities_W_per_m_K": {"across c, at 300 K": {"pure": 41.7, "with_defects": 36.8}, "along c, at 300 K": {"pure": 60.4, "with_defects": 51.4}, "at 200 K": {"pure": 82.1, "with_defects": 65.9}, "at 400 K": {"pure": 33.6, "with_defects": 30.4}, "at 600 K": {"pure": 21.0, "with_defects": 19.7}, "with boundaries that limit free paths to 20 nm, at 300 K": {"pure": 12.4, "with_defects": 11.3}, "with boundaries that limit free paths to 100 nm, at 300 K": {"pure": 24.1, "with_defects": 20.9}, "with boundaries that limit free paths to 1000 nm, at 300 K": {"pure": 38.1, "with_defects": 32.5}}, "below_which_half_of_the_heat_is_carried_by_relaxation_times_at_300_K": {"frequency_THz": {"pure": 3.1}, "free_path_nm": {"pure": 83}}, "mean_scattering_rates_of_phonons_at_300_K_per_ns": {"1.5 THz": {"by_the_defects": 0.49, "by_their_mass_alone": 0.16, "by_their_bonds_alone": 0.29, "in_the_pure_crystal": 14}, "2 THz": {"by_the_defects": 1.6, "by_their_mass_alone": 0.56, "by_their_bonds_alone": 0.98, "in_the_pure_crystal": 25}, "3 THz": {"by_the_defects": 15, "by_their_mass_alone": 3.6, "by_their_bonds_alone": 10, "in_the_pure_crystal": 51}, "4 THz": {"by_the_defects": 44, "by_their_mass_alone": 19, "by_their_bonds_alone": 42, "in_the_pure_crystal": 90}, "6 THz": {"by_the_defects": 44, "by_their_mass_alone": 36, "by_their_bonds_alone": 38, "in_the_pure_crystal": 170}, "8 THz": {"by_the_defects": 40, "by_their_mass_alone": 26, "by_their_bonds_alone": 58, "in_the_pure_crystal": 220}}}, "lowest_resonance": {"frequency_THz": 4.5}, "the_guest's_neighbours": [{"to": "2 O", "distance_Å": 2.02, "stretching_constant_eV_per_Å2": 2.5}, {"to": "4 O", "distance_Å": 2.02, "stretching_constant_eV_per_Å2": 2.8}], "Sn's_neighbours_in_the_pure_crystal": [{"to": "6 O", "distance_Å": 2.06, "stretching_constant_eV_per_Å2": 7.6}], "principal_stiffnesses_against_moving_that_atom_alone_eV_per_Å2": {"Cu": [13.7, 13.9, 19.9], "Sn in the pure crystal": [20.4, 24.5, 33.9]}}, "PBEsol": {"mean_conductivity_at_300_K_without_free_carriers_W_per_m_K": {"pure": 38.6, "1e17 per cm³": 38.6, "1e18 per cm³": 38.5, "1e19 per cm³": 37.8, "1e20 per cm³": 32.8, "1e21 per cm³": 18.9}, "defects_per_cm3_that_lower_it_by": {"a tenth": 5.9e+19, "half": 9.4e+20}, "with_1e20_defects_per_cm3": {"fall_at_300_K_percent": 15, "added_thermal_resistivity_at_300_K_m_K_per_kW": 4.6, "conductivity_at_300_K_with_part_of_the_scattering_W_per_m_K": {"the change of mass alone": 35.8, "the change of the bonds alone": 32.9}, "other_conductivities_W_per_m_K": {"across c, at 300 K": {"pure": 33.7, "with_defects": 29.2}, "along c, at 300 K": {"pure": 48.3, "with_defects": 39.9}, "at 200 K": {"pure": 65.4, "with_defects": 50.7}, "at 400 K": {"pure": 27.1, "with_defects": 24.1}, "at 600 K": {"pure": 16.9, "with_defects": 15.7}, "with boundaries that limit free paths to 20 nm, at 300 K": {"pure": 10.9, "with_defects": 9.76}, "with boundaries that limit free paths to 100 nm, at 300 K": {"pure": 20.7, "with_defects": 17.4}, "with boundaries that limit free paths to 1000 nm, at 300 K": {"pure": 31.4, "with_defects": 26.1}}, "below_which_half_of_the_heat_is_carried_by_relaxation_times_at_300_K": {"frequency_THz": {"pure": 3.0}, "free_path_nm": {"pure": 68}}, "mean_scattering_rates_of_phonons_at_300_K_per_ns": {"1.5 THz": {"by_the_defects": 0.73, "by_their_mass_alone": 0.2, "by_their_bonds_alone": 0.47, "in_the_pure_crystal": 19}, "2 THz": {"by_the_defects": 2.5, "by_their_mass_alone": 0.71, "by_their_bonds_alone": 1.7, "in_the_pure_crystal": 33}, "3 THz": {"by_the_defects": 39, "by_their_mass_alone": 5.8, "by_their_bonds_alone": 34, "in_the_pure_crystal": 65}, "4 THz": {"by_the_defects": 51, "by_their_mass_alone": 23, "by_their_bonds_alone": 53, "in_the_pure_crystal": 110}, "6 THz": {"by_the_defects": 57, "by_their_mass_alone": 25, "by_their_bonds_alone": 66, "in_the_pure_crystal": 170}, "8 THz": {"by_the_defects": 27, "by_their_mass_alone": 44, "by_their_bonds_alone": 64, "in_the_pure_crystal": 310}}}, "lowest_resonance": {"frequency_THz": 4.2}, "the_guest's_neighbours": [{"to": "6 O", "distance_Å": 2.03, "stretching_constant_eV_per_Å2": 2.7}], "Sn's_neighbours_in_the_pure_crystal": [{"to": "6 O", "distance_Å": 2.07, "stretching_constant_eV_per_Å2": 7.3}], "principal_stiffnesses_against_moving_that_atom_alone_eV_per_Å2": {"Cu": [11.8, 12.2, 17.8], "Sn in the pure crystal": [18.6, 22.7, 31.2]}}}, "agreement": "At 300 K, 1e20 of these defects per cm³ lower the mean conductivity by 14% in r²SCAN, 13% in HSE06 and 15% in PBEsol. So the methods roughly agree on the added resistivity, whose largest value is 1.47 times the smallest. Beside that of the Sn that it replaces, the guest's mean stiffness is 43% lower in r²SCAN, 40% lower in HSE06 and 42% lower in PBEsol. In every method the change of the bonds alone scatters more than that of mass. The lowest resonance is at 4.5 THz in r²SCAN, 4.5 THz in HSE06 and 4.2 THz in PBEsol.", "structure": {"host": {"cell_in_Å": {"r²SCAN": {"a": 4.765, "c": 3.207}, "HSE06": {"a": 4.756, "c": 3.194}, "PBEsol": {"a": 4.772, "c": 3.216}}, "sites_in_r²SCAN": [["Sn", "2a", 0.0, 0.0, 0.0], ["O", "4f", 0.3058, 0.3058, 0.0]], "starting_structure": "a measured one from the Crystallography Open Database"}, "the_guest's_place_in_r²SCAN_as_fractions_of_the_cell": [0.0, 0.0, 0.0], "nearby_atoms_in_r²SCAN_in_Å_from_the_guest_with_x_along_a_and_y_in_the_plane_of_a_and_b": [["Cu", 0.0, 0.0, 0.0], ["O", 1.43, 1.43, 0.0], ["O", -1.43, -1.43, 0.0], ["O", 0.92, -0.92, 1.56], ["O", -0.91, 0.92, 1.56], ["O", 0.91, -0.92, -1.56], ["O", -0.92, 0.92, -1.56], ["Sn", 0.0, 0.0, 3.14], ["Sn", 0.0, 0.0, -3.14]]}, "notes": {"on all the methods": ["These values are for this defect alone, spread at random, with no clusters or precipitates. The higher concentrations may be far more than the crystal can dissolve.", "A charged defect comes with free carriers or with other defects that balance its charge, and their own scattering is left out, as is any heat that carriers conduct. For a shallow dopant, the free carriers can scatter more than the dopant does.", "The charge's pull on the ions is included only within the supercell. In 16 tests in r²SCAN, carrying it on to 11 Å by Coulomb's law typically raised the added resistivity by about 10% (from −4 to +21%), so it's probably a little low here, unless other charges screen that pull. The rates at the lowest frequencies typically rose by half, and at most nearly threefold, while some others fell. In 56 more tests it moved the lowest resonance by over 10% in about a tenth, and at most by a factor of two.", "Scattering by the defect's spin, or by its hopping between equivalent distortions, is left out.", "Spin–orbit coupling is left out.", "In r²SCAN, the added resistivity at 1e20 per cm³ changes by 1.8% without the finest mesh of wavevectors, by relaxation times, and by 3.7% if the second neighbours' own force constants come from the strain alone.", "The pure crystal's own force constants and scattering rates were calculated once beforehand, in 563 core-hours, which the runs below leave out.", "VASP prints its BRMIX warning once in a charged cell's first, rough run, since that starts from neutral atoms' density. That one is harmless."]}, "run_times": ["r²SCAN relaxation in VASP (72 atoms): 1,330 s on 16 vCPUs (AMD EPYC).", "r²SCAN force constants in VASP, 4 runs (72 atoms): 1,107 to 2,616 s each on 16 vCPUs (AMD EPYC).", "the change in the force constants, and the supercell's stability, 4 runs: 1 to 2 s each on 4 vCPUs (AMD EPYC, Intel Xeon).", "r²SCAN relaxation in VASP (192 atoms): 20,522 s on 32 vCPUs (AMD EPYC).", "r²SCAN force constants in VASP, 3 runs (192 atoms): 8,976 to 10,761 s each on 32 vCPUs (AMD EPYC, Intel Xeon).", "the T-matrix, and the Boltzmann equation in phono3py, 3 runs: 185 to 307 s each on 16 vCPUs (AMD EPYC).", "the scattering's phase shifts, for any resonances, 3 runs: 66 to 105 s each on 16 vCPUs (AMD EPYC, Intel Xeon).", "HSE06 relaxation in VASP (72 atoms): 1,062 s on 32 vCPUs (AMD EPYC).", "HSE06 single point, with the orbitals' phases, in VASP (72 atoms): 616 s on 32 vCPUs (Intel Xeon).", "HSE06 force constants in VASP, 3 runs (72 atoms): 2,541 to 3,450 s each on 32 vCPUs (AMD EPYC, Intel Xeon).", "PBEsol relaxation in VASP (72 atoms): 395 s on 16 vCPUs (AMD EPYC).", "PBEsol force constants in VASP (72 atoms): 1,492 s on 16 vCPUs (Intel Xeon)."]}